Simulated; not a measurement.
{"formula": "Sr4SnS5", "space_group": "I4", "property": "lattice thermal conductivity", "of": {"temperature_K": 600}, "method": {"name": "the phonons' Boltzmann equation with three-phonon, four-phonon and isotope scattering, and wave-like tunnelling between branches, on forces from r²SCAN+rVV10", "program": "The DFT code, phono3py 4.13 and FourPhonon 1.3, with our own scripts for the force constants", "known_error": "In our tests near 300 K, some in PBEsol, crystals that were too anharmonic for this method or had imaginary modes came out at 0.3 to 4 times the measured value."}, "notes": ["The crystal is taken as perfectly ordered, and any mixing of its elements on one kind of site, as in a solid solution, would usually lower the conductivity, and greatly if their masses differ widely.", "An element's sites are numbered in the order in which the structure lists them.", "Wavevectors q are in the reciprocal axes of the conventional cell.", "The values leave out spin–orbit coupling.", "The remaining notes are on the crystal's structure and ground state.", "The gap in r²SCAN+rVV10 is typically 20 to 30% too narrow, by our tests."], "caution": "Some of these results are doubtful; see the notes after them.", "structure": {"cell": {"a": 9.461, "c": 6.015}, "sites": [["Sr", "8c", 0.1014, 0.2993, 0], ["Sn", "2a", 0, 0, 0.4887], ["S", "2a", 0, 0, 0.0578], ["S", "8c", 0.0999, 0.3, 0.4983]], "relaxed_in": "r²SCAN+rVV10", "starting_structure": "a calculated one from the Alexandria database"}, "values": {"conductivity_W_per_m_K": null}, "ground_state": {"method": "r²SCAN+rVV10", "program": "dft", "energy_above_hull_meV_per_atom": 24, "magnetic_order": "none"}, "notes_on_the_results": {"notes": ["The conductivity isn't settled, since at 600 K the calculated widths of its phonons are on average 9.9% of their frequencies, and we trust this perturbation theory only up to 8%. Without four-phonon scattering, whose calculated rates are unsure once they are so high, the mean width would be 3.7%. The fitted force constants give no imaginary phonon.", "The solution itself came to 1.20 W/(m K), as a mean over directions. That and the figures below may be far off, and count as no values. In our tests, crystals that were too anharmonic mostly came out at 0.4 to 0.9 times their measured conductivities, but CuI at 4 times. The force constants were fitted to the forces in 142 randomly displaced supercells, with Born charges found by perturbation theory with r²SCAN.", "By direction, the solution came to 1.20 W/(m K) in the plane of a and b, and 1.18 along c.", "The heat capacity is 1.52 MJ/(m³ K). In displacements as large as classical thermal motion's, the cubic forces are 28% of the harmonic ones. The strongest bonds set that figure, which says little of a loosely held atom. Over all the modes, most of which carry little heat, the phonons' widths are on average 9.9% of their frequencies, and would be 3.7% without four-phonon scattering. Four-phonon collisions make 26% of the scattering of those that carry the heat.", "Half of the heat is carried by phonons below 37 cm⁻¹, and nine tenths below 134, in a spectrum that reaches 288. Half is carried by free paths of over 12 nm, in modes that hold 0.51% of the heat capacity. Half is carried by phonons that are faster than 2.2 km/s, and half by those that live longer than 3.7 ps. These medians follow whichever modes still carry the heat, so more scattering can raise them.", "By frequency, in steps of 25 cm⁻¹ from zero, the shares of the heat are 32, 26, 7, 17, 7, 5, 1, 0 and 1%, with 4% above 225. By branch, counted from the lowest at each wavevector, the first 6 carry 36, 15, 12, 3, 5 and 4%, and the other 24 together 26%.", "These are the 8 modes with the largest shares of the heat on this mesh of 882 wavevectors, each with its number of equivalent wavevectors, its frequency, speed and lifetime, and their joint share: branch 1 at q = (1/7, 0, 0), ×4, 12 cm⁻¹, 2.3 km/s, 140 ps, 9.7%; branch 1 at q = (1/7, 1/7, 0), ×4, 16 cm⁻¹, 2.3 km/s, 78 ps, 4.8%; branch 2 at q = (0, 0, 1/9), ×2, 15 cm⁻¹, 2.3 km/s, 91 ps, 4.2%; branch 1 at q = (0, 0, 1/9), ×2, 14 cm⁻¹, 2.2 km/s, 96 ps, 4.1%; branch 1 at q = (1/7, 0, 1/9), ×8, 20 cm⁻¹, 2.8 km/s, 16 ps, 3.3%; branch 2 at q = (1/7, 0, 0), ×4, 14 cm⁻¹, 3.5 km/s, 17 ps, 2.7%; branch 3 at q = (1/7, 0, 0), ×4, 27 cm⁻¹, 5.3 km/s, 5.9 ps, 2.2%; branch 3 at q = (1/7, 0, 1/9), ×8, 37 cm⁻¹, 4.6 km/s, 3.7 ps, 2.0%. The modes nearest Γ also stand for the longer waves that the mesh misses, so their shares, and those of the lowest frequencies, depend on the mesh. The four-phonon rates are sampled at random, so the lifetime and share of a mode that is scattered mostly that way can be far off.", "It would be 42% higher without four-phonon scattering, the same with one isotope of each element, and the same by relaxation times. Tunnelling between modes gives 26% of it, or 0.31 W/(m K), which is left out of the shares of the heat above. Our own correction for the longest sound waves, which phono3py's mesh samples poorly, gives 12% of the conductivity. In grains of 100 nm, whose walls scatter every phonon, it is 0.95 W/(m K), or 79% as much. That includes 0.31 W/(m K) of tunnelling, which was calculated again with the walls' scattering added to the modes' widths. Of the heat in those grains, tunnelling aside, half is carried below 73 cm⁻¹ and nine tenths below 147, and the lowest three branches carry 49%. Tunnelling isn't calculated again for the mean values without four-phonon scattering and with one isotope of each element, but is held at 0.31 W/(m K).", "By the fitted force constants, the lowest optical mode at Γ is 62 cm⁻¹, moving the atoms mostly perpendicular to c, with 69% of its kinetic energy on Sn, 18% on Sr and 13% on S (13% on S2); and the lowest mode of the waves that double the cell, at q = (1/2, 1/2, 0), is 49 cm⁻¹, with 61% of its kinetic energy on Sn and 30% on Sr. A mode can be low because its atoms are heavy, so these shares needn't show which atom is held most loosely.", "At 600 K its phonons are strongly damped. Heat then also shifts their frequencies, which is left out, and can change the value by a third or more.", "A separate calculation of its harmonic spectrum, by frozen waves, found no imaginary mode at its own wavevectors."]}, "run_times": {"this_property": ["Drawing of randomly displaced supercells: 1 s on 4 vCPUs (AMD EPYC).", "r²SCAN+rVV10 single point, 146 runs: from 5 s (30 atoms, 2×2×2 k-mesh) to 20 s (50 atoms, 12 k-points) on 16 vCPUs (AMD EPYC), summing to 28 min.", "r²SCAN DFPT permittivity and Born charges with their ground state (10 atoms, 48 k-points, 192-point k-mesh for the density and further k-points of its own for the field's response): 54 s on 16 vCPUs (AMD EPYC).", "phono3py and FourPhonon, phonon Boltzmann transport with three-phonon scattering and randomly sampled four-phonon processes, after a fit of force constants to given forces (10 atoms, 882 three-phonon q-points): 3.5 min on 16 vCPUs (AMD EPYC).", "Together these used 8.6 vCPU-hours."]}}